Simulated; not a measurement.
{"property": "core-level binding energies and their shifts (XPS)", "surface": "Ru(0001), with a full layer of H in fcc hollows", "species": "SiI4 (silicon tetraiodide), after a reaction on the surface. It is split into I3Si (bonded to the surface's Ru) and I (bonded to the surface's Ru). Within the adsorbate 1 I–Si bond opened. Within the slab 3 Ru–H bonds formed.", "structure_from": "r²SCAN+rVV10 in our DFT code relaxed it, after a search with a learned potential. That search was for the whole adsorbate and met this product on the way, so other products may lie lower, and the barrier to it wasn't calculated. In that functional it lies at -1.12 eV from the clean slab and the free adsorbate.", "series": ["Core levels of the products of the adsorption of the compounds SiX4 on Ru(0001), with a full layer of H in fcc hollows, changing the ligands", "Core levels of the products of the adsorption of the compounds MI4 on Ru(0001), with a full layer of H in fcc hollows, changing the central atom M", "Core levels of the products of the adsorption of SiI4 on Ru(0001), changing how the surface is ended"], "slab": "The slab was cut from the bulk crystal, with 4 atomic layers. The lowest 2 are held at the bulk's places. Here its cell has 64 Ru, 16 H, Si and 4 I in all, on 1.01 nm², which makes 0.99 of the added species per nm².", "definition": "A binding energy is the energy that takes one electron out of that atom's core shell, with the other electrons relaxed and the nuclei held, as in the main line of an X-ray photoelectron spectrum (XPS). It counts from the Fermi level. For a shift from a gas, the clean face's work function is added. A shift is this line less the other, so that a positive one is a higher binding energy. Its initial-state part is the change in the depth of the shell's Kohn–Sham level without a hole, and its final-state part is the rest, which is negative where the hole is better screened. Satellites, multiplets and vibrations are left out.", "method": "Plane-wave PAW DFT in VASP 6.6.1, in r²SCAN, RPBE and PBEsol, all on that one structure, with a cutoff of 450 eV, real-space projectors, Gaussian smearing of 0.15 eV, a shifted 3×3 mesh, and the Coulomb kernel cut off across the vacuum. The PAW files are Ru, H, Si_GW and I. Each energy is the difference of two self-consistent total energies, with and without the hole (ΔSCF). The hole is spherical and has no spin, and the rest of the core is frozen. The runs have no spin. The electron goes to the Fermi level. Our own classical correction, for a charge and its mirror image with the calculated dipole, takes out the repulsion of the hole's periodic images. Charges are Bader's, from critic2, and count the hole's own. They're only a rough guide to a shift, since a hole makes its atom's basin swell, and the border between two atoms of one element moves easily. So a species' gain of Bader electrons overstates what the hole draws from the slab, most of all where its atom is bonded to the surface. A bond here is a distance within about 0.4 Å of the sum of two covalent radii.", "scale": "The calculation gives only differences, so each functional is made to match one measured line of each element, which no shift depends on: Si 2p3/2 at 107.1 eV in SiH4 gas (our estimate from the 107.3 eV that Ozaki et al., 2016 give for Si 2p, which we take for the doublet's centre); I 3d5/2 at 627.56 eV in HI gas (as given by Beach, 1985); Ru 3d5/2 at 280 eV from the Fermi level in ruthenium (as given by the X-Ray Data Booklet).", "known_errors": "Our lab check was on faces of metals, clean and with atoms or small molecules. r²SCAN missed 19 measured shifts of the substrate's own top atoms by 0.07 eV on average, or 20% of their mean size (RPBE by 0.06 eV and PBEsol by 0.06 eV), and by 0.1 at most, and had the right sign in 15 of the 15 of 0.2 eV or more. It missed 34 binding energies by 0.20 eV on average, or 0.05% (RPBE by 0.26 eV and PBEsol by 0.27 eV), and by 0.7 at most. In a change of those from one species or surface to another it missed by 0.29 eV, or 23% of the changes' mean size. That met our own marks. It had no case like this one, with such a species on this sort of substrate, so these values' errors may be larger. On the molecules by which we chose the PAW files, r²SCAN's shifts differed on average from those of all-electron PySCF, whose whole core relaxes, by 0.18 eV for Si (7%; 6 molecules; 0.11 eV in the final-state part alone), 0.05 eV for I (1%; 3 molecules; 0.32 eV in the final-state part alone) and 0.34 eV for Ru (5%; 3 molecules; 0.07 eV in the final-state part alone). In tests on Al, Cu or Ru, a line moved by 0.02 eV on average and 0.07 at most with the holes twice as far apart, at the same coverage (6 holes, in PBEsol); by 0.01 eV on average and 0.02 at most with a finer k-mesh (6 holes, in PBEsol); by 0.04 eV on average and 0.14 at most with a cutoff of 600 eV and exact projectors (6 holes, in r²SCAN). At the top of a tall species the holes' distance moved one by 0.11 eV. No thicker slab of a metal was tested. No shift of a surface species from a free molecule was checked against measurements, and such a one also has the error of the face's vacuum level. The lines are for this coverage, and include the field of the species in the other cells. In three PBEsol tests outside metals, a quarter of the coverage moved a line by 0.14 to 0.37 eV, or 14 to 27% of the species' change to the vacuum level. A line also depends on its structure: bonds 0.02 Å shorter moved one molecule's Hf 4f by 0.22 eV.", "substrate": {"about": "Its own lines are of a hole in a supercell of 96 atoms of the bulk crystal, at the slab's calculated lattice. The scales' crystals have lattices of their own, so even a pure metal's line can differ a little from the one that sets its scale.", "binding_energy_eV": {"Ru 3d5/2": {"r²SCAN": 279.99, "RPBE": 280.0, "PBEsol": 279.99}}, "clean_face's_work_function_eV": {"r²SCAN": 5.0, "RPBE": 4.84, "PBEsol": 5.03}, "work_function_with_the_species_in_r²SCAN_eV": 5.22}, "lines": [{"line": "Si 2p3/2", "atom": "Si1", "which_is": "Si in I3Si, bonded to 3 I, and to Ru of the surface", "atoms_like_it_with_itself": 1, "bond_lengths_ang": {"I": [2.5, 2.51, 2.51], "surface Ru": [2.41]}, "height_over_the_clean_face's_outermost_heavy_atom_ang": 2.7, "binding_energy_eV": {"r²SCAN": 100.85, "RPBE": 100.8, "PBEsol": 100.9}, "shifts": [{"from": "free SiI4's Si bonded to 4 I", "eV": {"r²SCAN": -2.94, "RPBE": -2.87, "PBEsol": -2.79}, "initial-state_part_in_r²SCAN_eV": -0.77, "final-state_part_in_r²SCAN_eV": -2.17}], "in_r²SCAN": {"bader_charge_without_and_with_the_hole_e": [1.47, 0.38], "species'_gain_of_bader_electrons_with_the_hole": 1.07, "correction_for_the_hole's_images_already_included_eV": -0.01}}, {"line": "I 3d5/2", "atom": "I2", "which_is": "I, bonded to 3 Ru of the surface", "atoms_like_it_with_itself": 1, "bond_lengths_ang": {"surface Ru": [2.73, 2.76, 2.76]}, "height_over_the_clean_face's_outermost_heavy_atom_ang": 2.3, "binding_energy_eV": {"r²SCAN": 619.47, "RPBE": 619.56, "PBEsol": 619.61}, "shifts": [{"from": "free SiI4's I bonded to Si", "eV": {"r²SCAN": -2.04, "RPBE": -2.02, "PBEsol": -1.87}, "initial-state_part_in_r²SCAN_eV": 0.83, "final-state_part_in_r²SCAN_eV": -2.87}], "in_r²SCAN": {"bader_charge_without_and_with_the_hole_e": [-0.07, 0.12], "species'_gain_of_bader_electrons_with_the_hole": 0.86, "correction_for_the_hole's_images_already_included_eV": 0.0}}, {"line": "I 3d5/2", "atom": "I3", "which_is": "I in I3Si, bonded to Si", "atoms_like_it_with_itself": 3, "bond_lengths_ang": {"Si": [2.51]}, "height_over_the_clean_face's_outermost_heavy_atom_ang": 3.7, "binding_energy_eV": {"r²SCAN": 619.22, "RPBE": 619.26, "PBEsol": 619.26}, "shifts": [{"from": "free SiI4's I bonded to Si", "eV": {"r²SCAN": -2.29, "RPBE": -2.33, "PBEsol": -2.23}, "initial-state_part_in_r²SCAN_eV": -0.34, "final-state_part_in_r²SCAN_eV": -1.95}], "in_r²SCAN": {"bader_charge_without_and_with_the_hole_e": [-0.46, 0.04], "species'_gain_of_bader_electrons_with_the_hole": 0.72, "correction_for_the_hole's_images_already_included_eV": -0.04}}, {"line": "Ru 3d5/2", "atom": "Ru4", "which_is": "surface Ru bonded to 3 H and 9 Ru, and to Si of the species", "atoms_like_it_with_itself": 1, "bond_lengths_ang": {"H": [1.75, 1.77, 1.77], "Ru": "2.69 to 2.88", "species Si": [2.41]}, "height_over_the_clean_face's_outermost_heavy_atom_ang": 0.3, "binding_energy_eV": {"r²SCAN": 279.9, "RPBE": 279.89, "PBEsol": 279.84}, "shifts": [{"from": "the substrate's own line", "eV": {"r²SCAN": -0.1, "RPBE": -0.1, "PBEsol": -0.15}, "initial-state_part_in_r²SCAN_eV": -0.21, "final-state_part_in_r²SCAN_eV": 0.11}], "in_r²SCAN": {"bader_charge_without_and_with_the_hole_e": [-0.01, -0.32], "correction_for_the_hole's_images_already_included_eV": 0.0}}, {"line": "Ru 3d5/2", "atom": "Ru5", "which_is": "surface Ru bonded to H and 12 Ru", "atoms_like_it_with_itself": 3, "bond_lengths_ang": {"H": [1.97], "Ru": "2.59 to 2.76"}, "height_over_the_clean_face's_outermost_heavy_atom_ang": -2.1, "binding_energy_eV": {"r²SCAN": 280.05, "RPBE": 280.06, "PBEsol": 280.05}, "shifts": [{"from": "the substrate's own line", "eV": {"r²SCAN": 0.06, "RPBE": 0.06, "PBEsol": 0.05}, "initial-state_part_in_r²SCAN_eV": 0.09, "final-state_part_in_r²SCAN_eV": -0.03}], "in_r²SCAN": {"bader_charge_without_and_with_the_hole_e": [0.05, -0.25], "correction_for_the_hole's_images_already_included_eV": 0.0}}, {"line": "Ru 3d5/2", "atom": "Ru6", "which_is": "surface Ru bonded to 3 H and 9 Ru, and to I of the species", "atoms_like_it_with_itself": 3, "bond_lengths_ang": {"H": [1.86, 1.86, 1.87], "Ru": "2.65 to 2.75", "species I": [2.76]}, "height_over_the_clean_face's_outermost_heavy_atom_ang": 0.1, "binding_energy_eV": {"r²SCAN": 279.79, "RPBE": 279.81, "PBEsol": 279.79}, "shifts": [{"from": "the substrate's own line", "eV": {"r²SCAN": -0.21, "RPBE": -0.19, "PBEsol": -0.21}, "initial-state_part_in_r²SCAN_eV": -0.15, "final-state_part_in_r²SCAN_eV": -0.06}], "in_r²SCAN": {"bader_charge_without_and_with_the_hole_e": [0.17, -0.14], "range_of_the_like_atoms'_initial-state_shifts_from_this_one_eV": [-0.06, 0.02], "correction_for_the_hole's_images_already_included_eV": 0.0}}], "agreement_of_the_functionals": {"shifts_whose_sign_they_agree_on": 4, "shifts_whose_sign_they_disagree_on": 0, "other_shifts_within_0.1_eV_of_zero_in_one_or_more": 2, "their_mean_span": "0.08 eV, or 7% of the shifts' mean size"}, "clean_face's_top_atoms'_binding_energies_in_r²SCAN_eV": ["Ru bonded to 3 H and 9 Ru, 0.0 Å deep: 279.77", "Ru bonded to 12 Ru, 2.1 Å deep: 280.10"], "structure": {"about": "In Å, with z along the outward normal. The atoms with lines are numbered, and the rest of the species and the slab's nearest atoms follow.", "cell_ang": [[10.788, 0.0, 0.0], [-5.394, 9.343, 0.0], [0.0, 0.0, 21.0]], "atoms": ["Si1 0.00 0.00 0.00", "I2 1.41 4.03 -0.40", "I3 -0.88 -2.12 1.01", "Ru4 0.03 0.09 -2.41", "Ru5 1.38 5.60 -4.85", "Ru6 0.01 4.80 -2.66", "I 2.22 0.25 1.12", "I -1.44 1.73 1.10", "H 0.03 1.68 -1.68", "H -1.40 -0.63 -1.66", "H 1.41 -0.73 -1.68", "H -1.38 4.04 -1.70", "H 1.38 4.03 -3.66", "H 0.00 6.41 -1.71", "Ru 1.38 7.13 -6.94", "Ru 0.03 4.79 -6.94", "Ru 2.73 4.79 -6.94", "Ru 1.38 7.17 -2.73", "Ru -1.32 5.57 -4.82", "Ru 2.74 7.90 -4.84", "Ru 0.04 7.90 -4.84", "Ru -1.32 -2.22 -2.74", "Ru -2.68 4.78 -2.73", "Ru -1.32 7.14 -2.73", "Ru 4.08 5.58 -4.82", "Ru 0.01 3.21 -4.84", "Ru 1.40 -2.24 -2.76", "Ru -1.36 2.45 -2.73", "Ru 2.76 4.80 -2.64", "Ru -2.68 0.12 -2.75", "Ru 2.75 3.22 -4.85", "Ru 1.40 2.44 -2.67"]}, "run_times": ["the ground state of a slab in VASP, in PBEsol and then RPBE and then r²SCAN (85 atoms): 1,016 s on 16 vCPUs (AMD EPYC).", "a core hole of a slab in VASP, in PBEsol and then RPBE and then r²SCAN, 6 runs (85 atoms): 1,685 to 2,556 s each on 16 vCPUs (AMD EPYC)."]}